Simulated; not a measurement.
{"film": "amorphous In–Ga–Zn oxide (In:Ga:Zn = 1:1:4)", "defect": "one added H", "method": "Plane-wave PAW DFT in VASP 6.6.1, with the potentials In_d, Ga_d_GW, Zn, O and H, at 450 eV, in a periodic amorphous cell of about 72 metal atoms, made self-consistent at the one k-point (¼, ¼, ¼). Each run begins with a rough one in PBEsol, which in a charged cell gives a BRMIX warning, as it starts from neutral atoms. Every run is a single point at a structure that r²SCAN relaxed in our DFT code, in a cell that a learned potential had quenched. A defect's structure is a minimum from a search about one site. It needn't be the lowest there, nor its charge the stable one. The cell has one defect for about 100 O, and a uniform background cancels any charge. Its O are matched to the perfect film's by the least movement, which also names any vacant site, and a distance from the defect is from the nearest of that site and its H. r²SCAN and LAK are meta-GGAs, and HSE06 is a screened hybrid. A quadrupole coupling, as NMR sees it, is C_Q = eQV_zz/h, where V_zz is the largest principal value in size of the electric field gradient at the nucleus, with the atoms at rest and no spin. η is that tensor's asymmetry, from 0 to 1, and near 1 the sign of C_Q means little. Q is 2.85783 for ²H, −25.58 for ¹⁷O, 772 for ¹¹⁵In, 107 for ⁷¹Ga and 122 for ⁶⁷Zn, in mb (Pyykkö, Mol. Phys. 116, 1328, 2018), the last good to 8%. The cores are frozen, so their polarisation is left out. The atoms described are any H, any hydroxyl's O, the nearest metal to any H on metal and, where electrons are trapped, the nearby metal or pair of metals whose spheres gain most s electrons in r²SCAN. Beside an H, those must also match the metals that hold the electrons in our DFT code. If that leaves no O or no metal, the most changed one is added, which is that within 4 Å whose 1s level the defect moves most, up or down. In, Ga and Zn count as bonded to O within 2.65, 2.35 and 2.5 Å, and to H within 2.45, 2.2 and 2.25, and H to O within 1.3.", "film's_making": "The film is modelled by 6 cubic, periodic and stoichiometric cells of 156 atoms, with no surface and no hydrogen of their own. A learned potential cooled each from a melt, at 10 K/ps from 1,900 to 700 K, at no pressure. 2 more of this film's cells were dropped for beginning to crystallise. r²SCAN relaxed the cells to zero pressure, though a cube keeps a shear stress of about 1 GPa, and aged them: it put a vacancy (neutral, and +2) or a proton at each O, or a hydride beside each metal atom, relaxed, undid that and relaxed again, and kept any form that was over 0.04 eV lower with no O–O or metal–metal bond. A wider search can still find lower ones. A sputtered or ALD film isn't made so, and its structure may differ.", "known_errors": "Against PySCF's r²SCAN with all electrons in 11 small molecules, the gradients at In, Ga and Zn were on average 10 to 12% too small with the usual potentials, and 2 to 4% with semicore ones, which free the next s and p shells. With either they were about 4% too small at O, and 3% too large at H. In four cells of amorphous InGaZnO₄, semicore potentials raised In's by 10%, Ga's by 9% and Zn's by 4%. No value here is corrected for that. In five defects' cells with the usual potentials, a cutoff of 600 eV or four k-points moved an element's in r²SCAN by under 1% on average. No larger cell was tried, and no second code has repeated a film.", "lab_check": "Against seven measured couplings of Zn, Ga and O in crystalline oxides and hydroxides, r²SCAN's median miss was 20%, which misses our bar of 15%, LAK's 20% and HSE06's 18%. r²SCAN's were 20 to 26% too small at three Ga, 43% at the one Zn, and up to 17% too large at three O. With semicore potentials, which we tried afterwards, its median miss was 18%. We found none at In or H, or in a film.", "series": "Quadrupole couplings: added H atoms in amorphous In–Ga–Zn oxide (In:Ga:Zn = 1:1:4)", "cell": {"name": "cell 4, site 118", "atoms_with_no_defect": "In12 Ga12 Zn48 O84", "side_Å": 12.52, "film's_density_g/cm³": 5.7}, "charge": "+1", "hydrogen_is": "a hydroxyl", "atoms_within_4_Å_of_the_defect_or_described_below,_by_their_numbers_in_this_cell,_xyz_in_Å": "H 156: 0.00 0.00 0.00; O 77: 0.45 0.51 0.70; O 81: -0.87 -0.95 -1.64; O 106: -1.75 -1.19 0.87; Zn 62: -0.02 2.32 0.13; Zn 47: 2.38 0.05 0.40; Zn 34: -0.62 -2.38 -0.28; Zn 33: -2.46 0.05 -0.74; In 3: -1.02 -0.08 2.45; O 99: -1.70 1.95 -0.83; Zn 28: 0.83 -0.77 -2.55; O 101: 2.41 -0.87 -1.36; Zn 54: -1.03 1.81 -2.68; O 118: 1.00 -3.35 0.06; O 150: 1.39 3.12 -1.16; O 123: 2.82 -0.92 2.07; O 91: 0.58 0.97 -3.48; O 151: -0.82 1.78 3.23; Zn 59: 2.61 -2.74 -0.71; O 112: 3.53 1.64 0.22; O 127: -0.02 -1.42 3.65; Zn 61: 2.06 2.04 -2.72", "nuclei": [{"nucleus": "²H of atom 156", "is": "a hydroxyl's H", "neighbours_(and_how_many_O_each_metal_has)": "nearest O at 0.980 and 2.08 Å; its O has Zn at 1.96 Å (4 O), Zn at 2.01 Å (4 O), In at 2.36 Å (5 O)", "C_Q_MHz": {"r²SCAN": 0.251, "LAK": 0.25, "HSE06": 0.252}, "η": {"r²SCAN": 0.02, "LAK": 0.02, "HSE06": 0.02}}, {"nucleus": "¹⁷O of atom 77", "is": "a hydroxyl's O", "neighbours_(and_how_many_O_each_metal_has)": "Zn at 1.96 Å (4 O), Zn at 2.01 Å (4 O), In at 2.36 Å (5 O); H at 0.980 Å", "from_the_defect_Å": 0.98, "in_the_perfect_film": "Zn at 1.86 Å (4 O), Zn at 1.89 Å (4 O), In at 2.08 Å (5 O)", "moved_from_there_Å": 0.52, "in_the_perfect_film_in_r²SCAN": {"C_Q_MHz": 4.73, "η": 0.3}, "C_Q_MHz": {"r²SCAN": -5.17, "LAK": -5.55, "HSE06": -5.19}, "η": {"r²SCAN": 0.14, "LAK": 0.12, "HSE06": 0.14}}, {"nucleus": "⁶⁷Zn of atom 62", "is": "the most changed metal within 4 Å", "neighbours": "O at 1.92, 1.96, 1.97 and 2.08 Å; nearest metal In at 2.89 Å", "from_the_defect_Å": 2.33, "in_the_perfect_film": "O at 1.86, 1.96, 1.98 and 2.11 Å; nearest metal In at 2.91 Å", "moved_from_there_Å": 0.14, "in_the_perfect_film_in_r²SCAN": {"C_Q_MHz": -23.7, "η": 0.79}, "C_Q_MHz": {"r²SCAN": -18.3, "LAK": -18.3, "HSE06": -18.8}, "η": {"r²SCAN": 0.9, "LAK": 0.92, "HSE06": 0.89}}], "other_atoms_within_4_Å": {"columns": "the atom (and its neighbours), its distance from the defect in Å, C_Q in MHz in the perfect film in r²SCAN, the same here in r²SCAN, LAK and HSE06, and η here in r²SCAN", "rows": ["O 81 (Zn4) 2.08 2.06 1.93 1.76 2.05 0.86", "O 106 (InZn3) 2.29 -2.27 -2.55 2.36 -2.72 0.99", "Zn 47 (4 O) 2.42 -13.2 11.6 11.9 11.9 0.30", "Zn 34 (4 O) 2.47 -19.2 -17.8 -18.0 -18.7 0.77", "Zn 33 (5 O, was 4 O) 2.57 24.6 19.6 20.3 20.1 0.74", "In 3 (5 O) 2.65 209 303 301 321 0.85", "O 99 (Zn4) 2.72 1.64 1.77 1.72 1.80 0.38", "Zn 28 (4 O) 2.79 9.5 -9.0 9.1 -9.3 0.99", "O 101 (Zn4) 2.90 1.78 -1.71 -1.66 -1.76 0.98", "Zn 54 (4 O) 3.39 19.9 19.4 19.8 19.7 0.45", "O 118 (GaZn2) 3.49 5.23 5.24 4.78 5.46 0.55", "O 150 (InZn3) 3.61 -2.10 -1.93 -1.81 -2.06 0.66", "O 123 (InGaZn) 3.62 5.22 5.63 5.24 5.86 0.33", "O 91 (Zn4) 3.66 2.06 2.07 2.05 2.08 0.38", "O 151 (In2Zn) 3.78 4.57 5.34 4.91 5.60 0.34", "Zn 59 (4 O) 3.85 -21.4 -20.7 -20.9 -21.6 0.49", "O 112 (Zn4) 3.90 1.23 1.15 1.12 1.22 0.56", "O 127 (In2Zn) 3.92 5.93 6.04 5.51 6.36 0.52", "Zn 61 (4 O) 3.97 17.5 16.3 16.8 16.8 0.50"]}, "run_times": ["r²SCAN ground state, with core levels and field gradients, in VASP, 2 runs (156 to 157 atoms): 480 to 666 s each on 16 vCPUs (AMD EPYC, Intel Xeon).", "LAK ground state, with core levels and field gradients, in VASP (157 atoms): 803 s on 16 vCPUs (Intel Xeon).", "HSE06 ground state, with core levels and field gradients, in VASP (157 atoms): 3,679 s on 16 vCPUs (Intel Xeon)."]}